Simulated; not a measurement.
{"formula": "Sr2CdAs2", "space_group": "Cmc2_1", "property": "band gap", "method": {"name": "HSE06, without phonons or spin–orbit coupling, but for the values that name the coupling", "program": "dft", "known_error": "In our tests on 150 semiconductors to which it gave 1 to 4 eV, HSE06 missed the measured gap by 0.3 eV on average, and was up to about 1 eV too narrow in ionic ones."}, "notes": ["In our tests on 16 gaps under 4 eV, HSE06 with the coupling was 0.2 eV narrower than measured on average, and it can be 1 eV narrower in an ionic crystal."], "structure": {"cell": {"a": 4.446, "b": 16.887, "c": 7.595}, "sites": [["Sr", "4a", 0, 0.0344, 0], ["Sr", "4a", 0, 0.203, 0.3416], ["Cd", "4a", 0, 0.4044, 0.1565], ["As", "4a", 0, 0.1752, 0.7485], ["As", "4a", 0, 0.437, 0.7938]], "relaxed_in": "r²SCAN+rVV10", "starting_structure": "a measured one from the Crystallography Open Database"}, "values": {"band_gap_eV": 1.25, "gap_type": "direct", "valence_top_at": "Γ", "conduction_bottom_at": "Γ", "least_direct_gap_eV": 1.25, "band_gap_with_spin_orbit_eV": 1.2}, "ground_state": {"method": "r²SCAN+rVV10", "program": "dft", "energy_above_hull_meV_per_atom": 0, "band_gap_eV": 0.98, "magnetic_order": "none"}, "notes_on_the_results": {"notes": ["The gap with spin–orbit coupling is HSE06's, less the 0.05 eV that the coupling takes from the gap in r²SCAN on this structure."]}, "run_times": {"this_property": ["HSE06 single point (10 atoms, 48 k-points): 22 s on 16 vCPUs (AMD EPYC).", "r²SCAN single point, 2 runs (10 atoms): 18 s (45 k-points) and 40 s (160 k-points) on 4 vCPUs (Intel Xeon).", "r²SCAN single point with band energies, 2 runs (10 atoms, 45 k-points): 19 s (bands at 4 k-points) and 31 s (bands at 62 k-points) on 4 vCPUs.", "r²SCAN+SOC single point with band energies (10 atoms, 45 k-points, with a search for the band edges over many further k-points): 53 s on 16 vCPUs (AMD EPYC).", "Together these used 27 vCPU-minutes.", "Of these, the runs added for a study of the band edges with spin–orbit coupling (methods run: r²SCAN, r²SCAN+SOC) used 21 vCPU-minutes.", "A calculation may also rest on runs that weren't added for it."]}}